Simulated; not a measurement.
{"series": "A free film of tetragonal (P4₂/nmc) ZrO2 with (100) faces, at its crystal's own lattice, bare", "what_changes": "the thickness", "about": "These values are gathered from the members' own records, and the series may have further members that aren't given here. A pair of members is compared in the methods that have both. The methods disagree on it if two put it in opposite orders, each by more than any stated margin, and it's otherwise too close to tell if one is within that margin. Signs are counted likewise. A percentage is null where the mean size is within the margin. Agreement between methods doesn't show that they're right.", "quantities": [{"quantity": "the mean surface energy of its two faces, in J/m²", "methods_and_checks": ["Single points, in VASP unless another code is named, on r²SCAN+rVV10 structures that the learned potential PET-MAD searched, at 0 K with static nuclei. One-shot HSE06 is HSE06's energy and levels on r²SCAN+rVV10's orbitals, without self-consistency. r²SCAN+rVV10's bare surface energies, as means over Wulff shapes, against 17 measured on oxides, nearly all by calorimetry on powders: 28% off on average (our mark is 25%), and 7 are too large in size; the changes between them are 79% off (mark 50%), and 37 of 49 go the right way. This missed our marks. The measurements disagree too: monoclinic ZrO2 has 3.45 J/m² by its heat of solution (Radha et al., 2009), and 1.93 by that of adsorbing water (Drazin and Castro, 2015). r²SCAN+rVV10's shifts of the outer atoms, against 18 from diffraction on TiO2, Al2O3, MgO and ZnO: 64% off on average (our mark is 40%), and 12 are too large in size; 16 of 18 have the right sign. This missed our marks. A search with twice the effort, from another seed, found a lower form, by over 0.02 J/m², in 0 of 40 bare films that keep their phase. The largest gain was 0.00 J/m², or 0% of their mean surface energy. The records give the forms so found, but a film with no such start may have missed as much."], "members": [{"member": "3 layers", "note": "It has left its phase, as it was cut."}, {"member": "4 layers", "note": "It has left its phase, as it was cut."}, {"member": "5 layers", "note": "A film that we count as having left this phase is 0.12 J/m² lower in r²SCAN+rVV10. Any faces with which it leaves its phase are passed over, so its faces needn't be those that it has at other thicknesses.", "r²SCAN+rVV10": 1.849, "r²SCAN": 1.619, "PBEsol": 1.514, "LDA": 1.741, "one-shot HSE06": 1.527, "HSE06": 1.524}, {"member": "6 layers", "note": "It has left its phase, as it was cut."}, {"member": "7 layers", "r²SCAN+rVV10": 1.739, "r²SCAN": 1.495, "PBEsol": 1.389, "LDA": 1.626, "one-shot HSE06": 1.388, "HSE06": 1.385}, {"member": "8 layers", "note": "It has left its phase, as it was cut."}, {"member": "10 layers", "note": "A film that we count as having left this phase is 0.23 J/m² lower in r²SCAN+rVV10. Any faces with which it leaves its phase are passed over, so its faces needn't be those that it has at other thicknesses.", "r²SCAN+rVV10": 1.857, "r²SCAN": 1.612, "PBEsol": 1.524, "LDA": 1.794, "one-shot HSE06": 1.521}, {"member": "12 layers", "r²SCAN+rVV10": 1.643, "r²SCAN": 1.375, "PBEsol": 1.263, "LDA": 1.532, "one-shot HSE06": 1.236}, {"member": "16 layers", "r²SCAN+rVV10": 1.651, "r²SCAN": 1.392, "PBEsol": 1.28, "LDA": 1.533, "one-shot HSE06": 1.26}], "agreement": {"margin": 0.02, "all methods": {"on_each_member's_sign": {"agree": 5, "disagree": 0}, "on_each_pair's_order": {"agree": 8, "disagree": 0, "too_close_to_tell": 2}}, "r²SCAN against r²SCAN+rVV10": {"on_each_member's_sign": {"agree": 5, "disagree": 0}, "on_each_pair's_order": {"agree": 8, "disagree": 0, "too_close_to_tell": 2}, "mean_difference": -0.249, "mean_absolute_difference_as_percent_of_the_mean_size": 14.3, "mean_absolute_difference_in_changes_between_members_as_percent_of_their_mean_size": 14.5}, "PBEsol against r²SCAN+rVV10": {"on_each_member's_sign": {"agree": 5, "disagree": 0}, "on_each_pair's_order": {"agree": 8, "disagree": 0, "too_close_to_tell": 2}, "mean_difference": -0.354, "mean_absolute_difference_as_percent_of_the_mean_size": 20.2, "mean_absolute_difference_in_changes_between_members_as_percent_of_their_mean_size": 20.8}, "LDA against r²SCAN+rVV10": {"on_each_member's_sign": {"agree": 5, "disagree": 0}, "on_each_pair's_order": {"agree": 8, "disagree": 0, "too_close_to_tell": 2}, "mean_difference": -0.103, "mean_absolute_difference_as_percent_of_the_mean_size": 5.9, "mean_absolute_difference_in_changes_between_members_as_percent_of_their_mean_size": 18.4}, "one-shot HSE06 against r²SCAN+rVV10": {"on_each_member's_sign": {"agree": 5, "disagree": 0}, "on_each_pair's_order": {"agree": 8, "disagree": 0, "too_close_to_tell": 2}, "mean_difference": -0.361, "mean_absolute_difference_as_percent_of_the_mean_size": 20.7, "mean_absolute_difference_in_changes_between_members_as_percent_of_their_mean_size": 35.9}, "HSE06 against r²SCAN+rVV10": {"on_each_member's_sign": {"agree": 2, "disagree": 0}, "on_each_pair's_order": {"agree": 1, "disagree": 0}, "mean_difference": -0.34, "mean_absolute_difference_as_percent_of_the_mean_size": 18.9, "mean_absolute_difference_in_changes_between_members_as_percent_of_their_mean_size": 26.4}}}, {"quantity": "the film's energy over the compound's usual crystal, in meV per cation", "methods_and_checks": ["Single points, in VASP unless another code is named, on r²SCAN+rVV10 structures that the learned potential PET-MAD searched, at 0 K with static nuclei. One-shot HSE06 is HSE06's energy and levels on r²SCAN+rVV10's orbitals, without self-consistency. r²SCAN+rVV10's bare surface energies, as means over Wulff shapes, against 17 measured on oxides, nearly all by calorimetry on powders: 28% off on average (our mark is 25%), and 7 are too large in size; the changes between them are 79% off (mark 50%), and 37 of 49 go the right way. This missed our marks. The measurements disagree too: monoclinic ZrO2 has 3.45 J/m² by its heat of solution (Radha et al., 2009), and 1.93 by that of adsorbing water (Drazin and Castro, 2015). r²SCAN+rVV10's shifts of the outer atoms, against 18 from diffraction on TiO2, Al2O3, MgO and ZnO: 64% off on average (our mark is 40%), and 12 are too large in size; 16 of 18 have the right sign. This missed our marks. A search with twice the effort, from another seed, found a lower form, by over 0.02 J/m², in 0 of 40 bare films that keep their phase. The largest gain was 0.00 J/m², or 0% of their mean surface energy. The records give the forms so found, but a film with no such start may have missed as much."], "members": [{"member": "3 layers", "note": "It has left its phase, as it was cut.", "r²SCAN+rVV10": 1308.5, "r²SCAN": 1139.7, "PBEsol": 1087.3, "LDA": 1300.4, "one-shot HSE06": 1050.1, "HSE06": 1051.8}, {"member": "4 layers", "note": "It has left its phase, as it was cut.", "r²SCAN+rVV10": 901.5, "r²SCAN": 781.0, "PBEsol": 716.3, "LDA": 828.5, "one-shot HSE06": 724.4, "HSE06": 722.1}, {"member": "5 layers", "note": "A film that we count as having left this phase is 0.12 J/m² lower in r²SCAN+rVV10. Any faces with which it leaves its phase are passed over, so its faces needn't be those that it has at other thicknesses.", "r²SCAN+rVV10": 924.5, "r²SCAN": 835.7, "PBEsol": 785.8, "LDA": 867.7, "one-shot HSE06": 809.9, "HSE06": 807.3}, {"member": "6 layers", "note": "It has left its phase, as it was cut.", "r²SCAN+rVV10": 655.1, "r²SCAN": 573.4, "PBEsol": 527.3, "LDA": 601.9, "one-shot HSE06": 536.1, "HSE06": 534.1}, {"member": "7 layers", "r²SCAN+rVV10": 640.9, "r²SCAN": 578.6, "PBEsol": 541.9, "LDA": 597.1, "one-shot HSE06": 559.5, "HSE06": 557.5}, {"member": "8 layers", "note": "It has left its phase, as it was cut.", "r²SCAN+rVV10": 522.7, "r²SCAN": 462.7, "PBEsol": 427.0, "LDA": 481.2, "one-shot HSE06": 436.6, "HSE06": 435.0}, {"member": "10 layers", "note": "A film that we count as having left this phase is 0.23 J/m² lower in r²SCAN+rVV10. Any faces with which it leaves its phase are passed over, so its faces needn't be those that it has at other thicknesses.", "r²SCAN+rVV10": 494.6, "r²SCAN": 456.3, "PBEsol": 434.6, "LDA": 473.7, "one-shot HSE06": 451.9}, {"member": "12 layers", "r²SCAN+rVV10": 380.6, "r²SCAN": 347.4, "PBEsol": 324.5, "LDA": 352.8, "one-shot HSE06": 337.2}, {"member": "16 layers", "r²SCAN+rVV10": 301.9, "r²SCAN": 282.9, "PBEsol": 265.4, "LDA": 278.5, "one-shot HSE06": 280.6}], "agreement": {"margin": 3.0, "all methods": {"on_each_member's_sign": {"agree": 9, "disagree": 0}, "on_each_pair's_order": {"agree": 34, "disagree": 2}}, "r²SCAN against r²SCAN+rVV10": {"on_each_member's_sign": {"agree": 9, "disagree": 0}, "on_each_pair's_order": {"agree": 35, "disagree": 1}, "mean_difference": -74.7, "mean_absolute_difference_as_percent_of_the_mean_size": 11.0, "mean_absolute_difference_in_changes_between_members_as_percent_of_their_mean_size": 14.9}, "PBEsol against r²SCAN+rVV10": {"on_each_member's_sign": {"agree": 9, "disagree": 0}, "on_each_pair's_order": {"agree": 34, "disagree": 2}, "mean_difference": -113.0, "mean_absolute_difference_as_percent_of_the_mean_size": 16.6, "mean_absolute_difference_in_changes_between_members_as_percent_of_their_mean_size": 19.9}, "LDA against r²SCAN+rVV10": {"on_each_member's_sign": {"agree": 9, "disagree": 0}, "on_each_pair's_order": {"agree": 36, "disagree": 0}, "mean_difference": -38.7, "mean_absolute_difference_as_percent_of_the_mean_size": 5.7, "mean_absolute_difference_in_changes_between_members_as_percent_of_their_mean_size": 6.7}, "one-shot HSE06 against r²SCAN+rVV10": {"on_each_member's_sign": {"agree": 9, "disagree": 0}, "on_each_pair's_order": {"agree": 34, "disagree": 2}, "mean_difference": -105.0, "mean_absolute_difference_as_percent_of_the_mean_size": 15.4, "mean_absolute_difference_in_changes_between_members_as_percent_of_their_mean_size": 23.3}, "HSE06 against r²SCAN+rVV10": {"on_each_member's_sign": {"agree": 6, "disagree": 0}, "on_each_pair's_order": {"agree": 14, "disagree": 1}, "mean_difference": -141.0, "mean_absolute_difference_as_percent_of_the_mean_size": 17.1, "mean_absolute_difference_in_changes_between_members_as_percent_of_their_mean_size": 22.8}}}, {"quantity": "the film's gap, in eV", "methods_and_checks": ["Single points, in VASP unless another code is named, on r²SCAN+rVV10 structures that the learned potential PET-MAD searched, at 0 K with static nuclei. One-shot HSE06 is HSE06's energy and levels on r²SCAN+rVV10's orbitals, without self-consistency. The crystals' ionisation energies in HSE06, one-shot or self-consistent, against 9 from photoemission on oxides and GaN: 7% off on average (our mark is 10%), and 3 are too large in size; the changes between them are 71% off (mark 50%), and 24 of 27 go the right way. This missed our marks. A search with twice the effort, from another seed, found a lower form, by over 0.02 J/m², in 0 of 40 bare films that keep their phase. The largest gain was 0.00 J/m², or 0% of their mean surface energy. The records give the forms so found, but a film with no such start may have missed as much. One-shot gaps are wider than self-consistent ones by 10% in TiO2, 32% in CeO2, and within 5% of them in our other compounds that had both."], "members": [{"member": "3 layers", "note": "It has left its phase, as it was cut.", "r²SCAN+rVV10": 4.39, "one-shot HSE06": 5.58, "HSE06": 5.47}, {"member": "4 layers", "note": "It has left its phase, as it was cut.", "r²SCAN+rVV10": 3.99, "one-shot HSE06": 5.17, "HSE06": 5.08}, {"member": "5 layers", "note": "A film that we count as having left this phase is 0.12 J/m² lower in r²SCAN+rVV10. Any faces with which it leaves its phase are passed over, so its faces needn't be those that it has at other thicknesses.", "r²SCAN+rVV10": 3.59, "one-shot HSE06": 4.74, "HSE06": 4.61}, {"member": "6 layers", "note": "It has left its phase, as it was cut.", "r²SCAN+rVV10": 4.02, "one-shot HSE06": 5.2, "HSE06": 5.1}, {"member": "7 layers", "r²SCAN+rVV10": 3.82, "one-shot HSE06": 4.99, "HSE06": 4.87}, {"member": "8 layers", "note": "It has left its phase, as it was cut.", "r²SCAN+rVV10": 4.02, "one-shot HSE06": 5.2, "HSE06": 5.1}, {"member": "10 layers", "note": "A film that we count as having left this phase is 0.23 J/m² lower in r²SCAN+rVV10. Any faces with which it leaves its phase are passed over, so its faces needn't be those that it has at other thicknesses.", "r²SCAN+rVV10": 3.57, "one-shot HSE06": 4.77}, {"member": "12 layers", "r²SCAN+rVV10": 3.97, "one-shot HSE06": 5.15}, {"member": "16 layers", "r²SCAN+rVV10": 3.95, "one-shot HSE06": 5.13}], "agreement": {"margin": 0.05, "all methods": {"on_each_member's_sign": {"agree": 9, "disagree": 0}, "on_each_pair's_order": {"agree": 27, "disagree": 0, "too_close_to_tell": 9}}, "one-shot HSE06 against r²SCAN+rVV10": {"on_each_member's_sign": {"agree": 9, "disagree": 0}, "on_each_pair's_order": {"agree": 27, "disagree": 0, "too_close_to_tell": 9}, "mean_difference": 1.18, "mean_absolute_difference_as_percent_of_the_mean_size": 30.0, "mean_absolute_difference_in_changes_between_members_as_percent_of_their_mean_size": 5.2}, "HSE06 against r²SCAN+rVV10": {"on_each_member's_sign": {"agree": 6, "disagree": 0}, "on_each_pair's_order": {"agree": 12, "disagree": 0, "too_close_to_tell": 3}, "mean_difference": 1.07, "mean_absolute_difference_as_percent_of_the_mean_size": 26.9, "mean_absolute_difference_in_changes_between_members_as_percent_of_their_mean_size": 9.5}}}, {"quantity": "the crystal's ionisation energy through the film's faces, as their mean, in eV", "methods_and_checks": ["Single points, in VASP unless another code is named, on r²SCAN+rVV10 structures that the learned potential PET-MAD searched, at 0 K with static nuclei. One-shot HSE06 is HSE06's energy and levels on r²SCAN+rVV10's orbitals, without self-consistency. The crystals' ionisation energies in HSE06, one-shot or self-consistent, against 9 from photoemission on oxides and GaN: 7% off on average (our mark is 10%), and 3 are too large in size; the changes between them are 71% off (mark 50%), and 24 of 27 go the right way. This missed our marks. A search with twice the effort, from another seed, found a lower form, by over 0.02 J/m², in 0 of 40 bare films that keep their phase. The largest gain was 0.00 J/m², or 0% of their mean surface energy. The records give the forms so found, but a film with no such start may have missed as much. One-shot gaps are wider than self-consistent ones by 10% in TiO2, 32% in CeO2, and within 5% of them in our other compounds that had both."], "members": [{"member": "3 layers", "note": "It has left its phase, as it was cut."}, {"member": "4 layers", "note": "It has left its phase, as it was cut."}, {"member": "5 layers", "note": "A film that we count as having left this phase is 0.12 J/m² lower in r²SCAN+rVV10. Any faces with which it leaves its phase are passed over, so its faces needn't be those that it has at other thicknesses.", "r²SCAN+rVV10": 6.06, "one-shot HSE06": 6.78, "HSE06": 6.71}, {"member": "6 layers", "note": "It has left its phase, as it was cut."}, {"member": "7 layers", "r²SCAN+rVV10": 6.13, "one-shot HSE06": 6.85, "HSE06": 6.78}, {"member": "8 layers", "note": "It has left its phase, as it was cut."}, {"member": "10 layers", "note": "A film that we count as having left this phase is 0.23 J/m² lower in r²SCAN+rVV10. Any faces with which it leaves its phase are passed over, so its faces needn't be those that it has at other thicknesses.", "r²SCAN+rVV10": 7.0, "one-shot HSE06": 7.72}, {"member": "12 layers", "r²SCAN+rVV10": 6.21, "one-shot HSE06": 6.93}, {"member": "16 layers", "r²SCAN+rVV10": 6.17, "one-shot HSE06": 6.89}], "agreement": {"margin": 0.05, "all methods": {"on_each_member's_sign": {"agree": 5, "disagree": 0}, "on_each_pair's_order": {"agree": 8, "disagree": 0, "too_close_to_tell": 2}}, "one-shot HSE06 against r²SCAN+rVV10": {"on_each_member's_sign": {"agree": 5, "disagree": 0}, "on_each_pair's_order": {"agree": 8, "disagree": 0, "too_close_to_tell": 2}, "mean_difference": 0.72, "mean_absolute_difference_as_percent_of_the_mean_size": 11.4, "mean_absolute_difference_in_changes_between_members_as_percent_of_their_mean_size": 0.0}, "HSE06 against r²SCAN+rVV10": {"on_each_member's_sign": {"agree": 2, "disagree": 0}, "on_each_pair's_order": {"agree": 1, "disagree": 0}, "mean_difference": 0.65, "mean_absolute_difference_as_percent_of_the_mean_size": 10.7, "mean_absolute_difference_in_changes_between_members_as_percent_of_their_mean_size": 0.0}}}, {"quantity": "the mean surface stress, in N/m", "methods_and_checks": ["Single points, in VASP unless another code is named, on r²SCAN+rVV10 structures that the learned potential PET-MAD searched, at 0 K with static nuclei. One-shot HSE06 is HSE06's energy and levels on r²SCAN+rVV10's orbitals, without self-consistency. It hasn't been checked against measurements. A search with twice the effort, from another seed, found a lower form, by over 0.02 J/m², in 0 of 40 bare films that keep their phase. The largest gain was 0.00 J/m², or 0% of their mean surface energy. The records give the forms so found, but a film with no such start may have missed as much."], "members": [{"member": "3 layers", "note": "It has left its phase, as it was cut."}, {"member": "4 layers", "note": "It has left its phase, as it was cut."}, {"member": "5 layers", "note": "A film that we count as having left this phase is 0.12 J/m² lower in r²SCAN+rVV10. Any faces with which it leaves its phase are passed over, so its faces needn't be those that it has at other thicknesses.", "r²SCAN+rVV10": 3.14}, {"member": "6 layers", "note": "It has left its phase, as it was cut."}, {"member": "7 layers", "r²SCAN+rVV10": 2.49}, {"member": "8 layers", "note": "It has left its phase, as it was cut."}, {"member": "10 layers", "note": "A film that we count as having left this phase is 0.23 J/m² lower in r²SCAN+rVV10. Any faces with which it leaves its phase are passed over, so its faces needn't be those that it has at other thicknesses.", "r²SCAN+rVV10": 4.94}, {"member": "12 layers", "r²SCAN+rVV10": 1.63}, {"member": "16 layers", "r²SCAN+rVV10": 1.82}]}]}